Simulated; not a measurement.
{"formula": "HoPS", "space_group": "Pnma", "property": "relaxed structure and formation energy", "method": {"name": "r²SCAN", "program": "our DFT code", "known_error": "On compounds of trivalent lanthanides with 4f in the core in our tests, it missed measured volumes by 1.5% and five formation enthalpies by 0.1 eV per atom on average. Its competing phases and elements may have used any of our builds. Put on one zero, their energies agreed within 0.13 meV per atom in nine of ten, but about one magnetic run in fifty ended in another state."}, "notes": ["A learned potential took the relaxation's first steps, and DFT finished it. No distortion of lower symmetry was looked for, except any that an order of spins or orbitals brings, so the crystal may be unstable against one.", "The hull is built from a list of measured and predicted phases of these elements, in the same method. Most of those were relaxed by a learned potential and then loosely by DFT, which in a few left the potential's cell as it was.", "A label such as Ho1 counts that element's sites, in the structure's order.", "Our list of phases has no other structure of this formula, so none was compared.", "Ho is calculated as trivalent, with its 4f electrons held in the core, so their moment and levels are left out. Its PAW file is pslibrary's, regenerated with an added f projector that was set by agreement with VASP.", "Holding 4f in the core leaves false steps in formation energy from one lanthanide to the next. The energy above the hull mostly cancels these steps. A frozen 4f shell overstates the lanthanides' contraction. In our r²SCAN tests against measured cells, insulators' volumes were typically 2% too large with Pr or Nd and 1 to 2% too small with Dy to Tm, against 0.5% too large with Y, La or Lu."], "caution": "Some of these results are doubtful; see the notes after them.", "values": {"formation_energy_eV_per_atom": -1.812, "energy_above_hull_meV_per_atom": 0, "band_gap_eV": 0.43, "gap_is_direct": false, "least_direct_gap_eV": 0.44, "density_g_per_cm3": 6.45, "volume_Å3_per_atom": 19.56, "magnetic_order_without_4f_moments": "none", "dimensions_of_bonding": 3, "is_polar": false, "nearest_neighbours_Å": {"P–P": 2.24, "Ho–S": 2.72}, "neighbours": {"Ho1": "5 S at 2.72 to 2.81 Å and 4 P (2 at 2.89 and 2 at 3.09 Å)", "Ho2": "5 S at 2.76 to 2.87 Å and 4 P (2 at 3.07 and 2 at 3.10 Å)", "P": "2 P at 2.24 and 2.25 Å (100° apart) and 4 Ho at 2.89 to 3.10 Å", "S1": "5 Ho (1 at 2.72, 3 at 2.76 and 1 at 2.81 Å)", "S2": "5 Ho at 2.74 to 2.87 Å"}, "shortest_distances_of_other_pairs_Å": {"Ho–Ho": 3.75}, "lowest_mixture_of_other_formulas": [{"formula": "Ho2S3", "space_group": "Ia-3", "share_of_atoms": 0.538, "formation_energy_eV_per_atom": -2.411, "structure_is_by_analogy": true}, {"formula": "HoP5", "space_group": "P2_1/m", "share_of_atoms": 0.339, "formation_energy_eV_per_atom": -0.649, "structure_is_from": "the Materials Project"}, {"formula": "Ho6P5S", "space_group": "C2/m", "share_of_atoms": 0.123, "formation_energy_eV_per_atom": -2.0, "structure_is_from": "Alexandria"}], "energy_above_that_mixture_meV_per_atom": -48}, "structure": {"cell": {"a": 5.332, "b": 5.298, "c": 16.621}, "sites": [["Ho", "4c", 0.0126, 0.25, 0.1465], ["Ho", "4c", 0.4853, 0.25, 0.8619], ["P", "8d", 0.2066, 0.5372, 0.9973], ["S", "4c", 0.0091, 0.25, 0.3158], ["S", "4c", 0.4866, 0.25, 0.689]], "relaxed_in": "r²SCAN", "before_relaxation": {"source": "a calculated one from the Materials Project", "space_group": "Pnma", "cell": {"a": 5.333, "b": 5.294, "c": 16.643}, "sites": [["Ho", "4c", 0.0138, 0.25, 0.1466], ["Ho", "4c", 0.4837, 0.25, 0.8619], ["P", "8d", 0.206, 0.5378, 0.9971], ["S", "4c", 0.0102, 0.25, 0.3158], ["S", "4c", 0.485, 0.25, 0.689]]}}, "notes_on_the_results": {"notes": ["With a gap as narrow as this crystal's, r²SCAN can put the wrong valley lowest, as it does in Ge.", "Through its 4 P and 5 S, each Ho shares faces with 4 Ho, edges with 8 Ho, and corners with 4 Ho.", "The formation energy is relative to hcp Ho (taken without spin, though weak 5d moments would lower that metal by about 20 meV per atom in r²SCAN with 4f frozen), black P (measured enthalpies usually start from red P or else from white P, which lies higher) and orthorhombic S₈.", "The relaxed crystal is itself among the listed phases, one from the Materials Project, and the Materials Project or the COD lists a sample in its space group.", "No moments survive from a start with parallel spins.", "The band gap is indirect, from the zone-boundary point k = (0.5, 0, 0.5) to the zone-boundary point k = (0.5, 0, 0). At their nearest, the two edges' k-points lie 0.19 Å⁻¹ apart. The least direct gap lies at the zone-boundary point k = (0.5, 0, 0). Here k is in the reciprocal axes of the conventional cell.", "In r²SCAN, a gap as narrow as this crystal's is often half the real one, or less."]}, "run_times": {"relaxation_and_ground_state": ["The learned potential PET-OMat, first guess at the structure, which DFT may not use (24 atoms): 6 s on 4 vCPUs (AMD EPYC).", "Our DFT code, r²SCAN single point (24 atoms, 18 k-points, spin-polarised): 24 s on 4 vCPUs (AMD EPYC).", "Our DFT code, r²SCAN single point, 2 runs (24 atoms): 9 s (100 k-points) and 11 s (96 k-points) on 16 vCPUs (AMD EPYC).", "Our DFT code, r²SCAN relaxation (24 atoms, 50 k-points, 6 steps): 14 s on 16 vCPUs (AMD EPYC).", "Our DFT code, r²SCAN single point with band energies, 3 runs (24 atoms, 50 k-points): from 12 s (bands at 30 k-points) to 20 s (bands at 91 k-points) on 16 vCPUs (AMD EPYC), summing to 46 s.", "Together these used 23 vCPU-minutes."]}}